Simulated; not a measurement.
{"formula": "CaY2ZrO6", "space_group": "R3", "property": "point defect", "of": {"defect": "Co on Zr's site"}, "method": {"name": "r²SCAN supercell at one k-point, searched from several starting structures in PBEsol, relaxed in VASP, given its energies by single points in our DFT code, corrected for its size, and set against HSE06's band edges", "program": "VASP 6.6.1 for the supercells' structures, with our DFT code for their energies, our DFT code for the band edges and the permittivity, and pydefect 0.10.1 for the correction", "known_error": "Twenty-nine levels of Ti to Cu, nearly all in tetrahedral semiconductors, were 0.2 eV from measured ones on average, but both in gaps of over 3.5 eV were 0.8 too high; formation energies were 0.5 eV off for Schottky and Frenkel pairs, nearly all in halides, and a like calculation of neutral oxygen vacancies was 0.8 eV off. All those tests but the oxygen vacancies' had VASP's energies for the supercells, and not our DFT code's. The cells weren't relaxed again in our DFT code, which would usually change the energies only slightly. A capture's relaxation and emission peak are more sensitive to that."}, "notes": ["Charges from +3 to −3 were calculated, in a supercell of 60 atoms whose images lie 10.0 Å apart. There, at one mean-value k-point, away from Γ, VASP relaxed 36 defect structures with PBEsol, and then, with r²SCAN, the best at each charge that the defect held. A relaxation stops, often at its first step in the second functional, once it is predicted to gain under 4 meV more in the first or 8 meV in the second, and that gain is counted. One that runs out of steps may have up to 50 meV left. The size correction (after Kumagai and Oba) uses a static permittivity of 14.8 to 15.3 by axis.", "The remaining notes are on the crystal's structure and ground state.", "The gap in r²SCAN is typically 20 to 30% too narrow, by our tests."], "caution": "Some of these results are doubtful; see the notes after them.", "values": {"host_band_gap_eV": 6.23, "stable_charges": [2, 1, 0, -1, -2, -3], "further_charges_may_be_stable": true, "transition_levels": [{"charges": "+2/+1", "above_valence_band_eV": 0.87, "below_conduction_band_eV": 5.36}, {"charges": "+1/0", "above_valence_band_eV": 1.46, "below_conduction_band_eV": 4.77}, {"charges": "0/-1", "above_valence_band_eV": 2.38, "below_conduction_band_eV": 3.85}, {"charges": "-1/-2", "above_valence_band_eV": 3.24, "below_conduction_band_eV": 2.99}, {"charges": "-2/-3", "above_valence_band_eV": 5.45, "below_conduction_band_eV": 0.78}], "formation_energy_with_fermi_level_at_valence_band_top_eV": {"+3": -0.06, "+2": -0.64, "+1": 0.23, "0": 1.68, "-1": 4.06, "-2": 7.3, "-3": 12.75}, "formation_energy_with_fermi_level_in_mid_gap_eV": 0.95, "growth_for_these_energies": {"favours_the_defect": "most", "chemical_potentials_from_elements_at_0_K_eV": {"Co": -1.84, "Zr": -9.29}, "in_equilibrium_with": ["the phases into which the crystal would decompose, in its place", "O₂ gas at 1000 K and 1 bar", "solid CaZrO₃ from the Materials Project", "solid Ca₂Co₅O₁₀ (structure by analogy)", "solid Ca₂ZrO₄ (structure by analogy)"]}, "unpaired_electrons": {"+2": 3, "+1": 2, "0": 1, "-1": null, "-2": 3, "-3": 2}, "capture_of_a_carrier": {"charge_before": -2, "captures": "hole", "zero_phonon_line_eV": 3.24, "relaxation_energy_eV": 1.04, "mean_phonon_energy_meV": 54, "huang_rhys_factor": null, "classical_barrier_to_nonradiative_capture_eV": null, "emission_peak_if_radiative_eV": 2.2, "emission_width_at_300_K_eV": 0.63}}, "structure": {"cell": {"a": 5.707, "c": 14.949}, "sites": [["Ca", "3a", 0, 0, 0], ["Y", "3a", 0, 0, 0.2188], ["Y", "3a", 0, 0, 0.7207], ["Zr", "3a", 0, 0, 0.5086], ["O", "9b", 0.01, 0.3697, 0.7807], ["O", "9b", 0.0586, 0.6748, 0.2741]], "relaxed_in": "r²SCAN", "starting_structure": "a calculated one from the Alexandria database"}, "ground_state": {"method": "r²SCAN", "program": "our DFT code", "energy_above_hull_meV_per_atom": 43, "magnetic_order": "none"}, "notes_on_the_results": {"notes": ["Aligned by the mean electrostatic potential, HSE06's valence-band top lies 0.75 eV below r²SCAN's, and its conduction-band bottom 0.30 eV above r²SCAN's, whose gap is 5.17 eV with the supercell's settings. Unless it is said below, a deep level stays put while those edges move, so its depth changes by that edge's shift.", "The formation energies and levels are from single points in our DFT code with r²SCAN, at the same k-point, on the structures that VASP relaxed: the perfect cell's and the defect's at charges of +3, +2, +1, 0, −1, −2 and −3. The elements' energies are our DFT code's too, as the chemical potentials are. The structures, the spins, the orbitals that decide which states count and the relaxation that follows a capture are VASP's. So are r²SCAN's own gap and band edges above, and the energy by which the perfect crystal traps a carrier, which therefore compares only roughly with the energies here.", "At a charge of −1, with four unpaired electrons and 78% of the atoms' spin on one Co, it has 6 O at 1.89 to 2.24 Å, where Zr had 6 O at 2.08 to 2.17 Å. At a charge of −2, with three unpaired electrons and 90% of the atoms' spin on one Co, it has 6 O at 2.14 to 2.25 Å, where Zr had 6 O at 2.08 to 2.17 Å. At a charge of 0, with one unpaired electron and 90% of the atoms' spin on one Co, it has 6 O at 1.95 Å, where Zr had 6 O at 2.08 to 2.17 Å. At a charge of +1, with two unpaired electrons and 74% of the atoms' spin on one Co, it has 6 O at 1.86 to 1.96 Å, where Zr had 6 O at 2.08 to 2.17 Å. At a charge of −3, with two unpaired electrons and 92% of the atoms' spin on one Co, it has 6 O at 2.26 to 2.32 Å, where Zr had 6 O at 2.08 to 2.17 Å.", "These energies put the crystal 43 meV per atom above its competing phases of other formulas, so it is taken as level with them, which narrows the chemical potentials' range or fixes them.", "At a charge of −2 the defect can capture a hole from the valence-band top, which frees 3.24 eV. The atoms then move, by 1.7 amu^½ Å in mass-weighted distance, and give 1.04 eV to phonons, so the emission peaks at 2.20 eV. Of that relaxation, 0.40 eV is the correction for the cell's size, mostly for the ions' polarisation beyond it. The motion and its forces are only those within the cell. By the forces that set off that motion, the phonons' mean energy is 54 meV. That makes the band 0.56 eV wide at half its height in the cold, and 0.63 eV at 300 K. The classical barrier to capture and the Huang–Rhys factor are too sensitive to the small forces that were left on the initial structure to be given. Any error in HSE06's gap passes into these energies. Stiff modes rule the phonons' mean energy, so a Huang–Rhys factor made from it would be a lower bound. This isn't the light of a transition within Co's own d or f shells, which wasn't calculated. The hole is taken from its band's edge, though by this method it first traps itself in this crystal, by 0.76 eV, which would lower the zero-phonon line by as much. In our tests in GaN, this method's emission peaks were 0.15 to 0.9 eV too low.", "Where Co has a partly filled d or f shell, its levels are less sure, since r²SCAN misplaces such a shell. The spin isn't settled, since with no unpaired electrons the charge of −1 lies only about 0.01 eV higher than with four. At a charge of +3 a state with two unpaired electrons lay lowest in PBEsol, but had some of its charge in a band. So the one that was kept, with no unpaired electrons, may be an excited state, and that charge more stable than it seems.", "O₂ is taken as no richer than at 1000 K and 1 bar, and all else is at 0 K. With the Fermi level less than 0.32 eV above the valence-band top, or less than 2.58 eV below the conduction-band bottom, its energy is below zero, so it would form until it had pushed the Fermi level back.", "The size correction reaches 1.7 eV, so the energy at a charge of −3 is less sure. By this method, the last hole at a charge of +2 is bound hardly more deeply, if at all, than one that traps itself in the perfect crystal, which gains 0.76 eV with its self-interaction avoided. So it may belong or pass to the host, and that charge may not be stable. Its structure at a charge of +2 isn't described here, and may differ by bonds that are broken or made. Only the nearest neighbours are listed, so longer bonds may be left out. HSE06 often makes so wide a gap too narrow, by a few tenths of an eV or, in the widest, by over 2 eV, so levels may lie further from one edge or both than is given, and one just inside the true gap may be missed. The edges' error also passes into the formation energies of charged states, and of those with a shallow or localised carrier."]}, "run_times": {"this_property": ["Our DFT code, r²SCAN single point (10 atoms, 4×4×4 k-mesh): 6 s on 4 vCPUs (AMD EPYC).", "Our DFT code, HSE06 single point with band energies (10 atoms, 50 k-points, bands at 6 k-points): 74 s on 16 vCPUs (AMD EPYC).", "Our DFT code, r²SCAN single point with band energies (10 atoms, 5×5×5 k-mesh, bands at 4 k-points): 5 s on 4 vCPUs (AMD EPYC).", "Our DFT code, r²SCAN DFPT Γ-point phonons, permittivity and Born charges with their ground state (10 atoms, 4×4×4 k-mesh, further k-points of its own for the field's response): 19 s on 16 vCPUs (AMD EPYC).", "pydefect, finite-size charge corrections, 44 runs: 2 to 3 s each on 4 vCPUs, summing to 97 s.", "Our DFT code, r²SCAN single point, 8 runs (60 atoms, 1 k-point): from 22 s to 1.9 min (spin-polarised) on 4 vCPUs (Intel Xeon), summing to 9.0 min.", "Its runs, timed or not, include those on the perfect crystal, and any on an element, but not those behind its hull of competing phases."]}}